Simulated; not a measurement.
{"formula": "MnRh4Zn5", "space_group": "C2/m", "property": "orbital make-up of the electronic states", "method": {"name": "r²SCAN, with Löwdin's projections of the states", "program": "our DFT code", "known_error": "In our tests on 61 crystals, our DFT code and VASP agreed within 0.05 eV on a centre and 1 point on a share nine times in ten, but another choice of orbitals often changes a share by 10 to 60% of itself, and typically moves a centre by 0.1 eV, or by 0.3 for an early metal's d and 0.7 for a metal's p."}, "notes": ["Our DFT code projects the states on free atoms' orbitals, made orthogonal by Löwdin's method, and our own script averages over energy, so counts and shares are approximate.", "A shell's centre is the mean energy of the middle 80% of its filled states, over all its element's atoms, and its marks are the means around their 10% and 90% points. Its count includes its share of the bonds, so a formally empty shell has one too.", "In our tests against measurement (in arXiv:1505.05245 and arXiv:2007.11150), r²SCAN put the d states of Zn and Cd 1.6 to 3.2 eV too high.", "Energies are from the Fermi level, and states are counted down to −12 eV, or −17 for Zn 3d. A shell may have gaps between its marks, so its centre is a mean and needn't be a level. Weight in a distant band can pull a mark far out, and the centre too.", "Densities of states are of both spins, and are converged to about 5%, except beside narrow peaks and in dips. Those at the Fermi level are averaged over about 0.1 eV, so beside a steep edge they take in its tail.", "The rest of the states lies in shells that aren't named, such as most elements' outer s, or in no orbital, as between the atoms. Most metals' empty p shells aren't projected on, so their neighbours' counts and shares take in part of that weight.", "The remaining notes are on the crystal's structure and ground state.", "r²SCAN can give a metal moments that are too large, or that the real one lacks, and can choose the wrong order."], "values": {"filled_shells": {"Mn 3d": {"electrons_per_atom": 5.5, "centre_eV": -2.9, "lower_mark_eV": -4.5, "upper_mark_eV": -1.1}, "Rh 4d": {"electrons_per_atom": 8.8, "centre_eV": -2.3, "lower_mark_eV": -4.9, "upper_mark_eV": -0.8}, "Zn 3d": {"electrons_per_atom": 10.0, "centre_eV": -7.22, "lower_mark_eV": -7.9, "upper_mark_eV": -6.4}}, "states_at_the_fermi_level_per_eV_per_atom": 0.21, "mean_states_per_eV_per_atom_in_ranges_from_the_fermi_level": {"−1.5 to 0 eV": 0.9, "−0.3 to 0 eV": 0.3, "0 to 0.3 eV": 0.19, "0 to 1.5 eV": 0.37}, "shares_at_the_fermi_level_percent": {"Rh 4d": 50, "Mn 3d": 12, "Zn 3d": 2, "the rest": 36}, "states_at_the_fermi_level_per_eV_per_atom_of_its_element": {"Mn 3d": 0.25, "Rh 4d": 0.27, "Zn 3d": 0.008}}, "structure": {"cell": {"a": 12.869, "b": 4.224, "c": 5.18, "beta": 106.77}, "sites": [["Mn", "2a", 0, 0, 0], ["Rh", "4i", 0.2003, 0, 0.3014], ["Rh", "4i", 0.4041, 0, 0.1276], ["Zn", "2c", 0, 0, 0.5], ["Zn", "4i", 0.2043, 0, 0.8069], ["Zn", "4i", 0.3962, 0, 0.6202]], "relaxed_in": "r²SCAN", "starting_structure": "a calculated one from the Alexandria database"}, "ground_state": {"method": "r²SCAN", "program": "our DFT code", "energy_above_hull_meV_per_atom": 10, "magnetic_order": "antiferromagnetic"}, "notes_on_the_results": {"notes": ["Within 1.5 eV of the Fermi level the density of states, per eV and atom and averaged over about 0.1 eV, is highest (1.47) at −1.45 eV. Within 1.5 eV of the Fermi level it is lowest (0.19) at +0.15 eV."]}, "run_times": {"this_property": ["Our DFT code, r²SCAN single point with density of states (20 atoms, 189 k-points, 1,248-point k-mesh for the density of states, spin-polarised): 2.1 min on 16 vCPUs (AMD EPYC)."]}}